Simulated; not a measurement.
{"formula": "Y2Mg3Ni2", "space_group": "Cmmm", "property": "electric field gradients and quadrupole couplings", "method": {"name": "r²SCAN", "program": "our DFT code", "known_error": "In our tests on 74 crystals, 83 quadrupole couplings of various elements lay typically 10% from the measured ones, and within 25% four times in five, though small ones can be far off."}, "notes": ["The gradients are for atoms at rest. Vzz is the tensor's principal value of largest size. A coupling is the size of eQVzz/h, for the isotope's tabulated quadrupole moment Q (Stone, IAEA, INDC(NDS)-0833, 2021). A site's number counts its element's sites in the structure's order.", "The gradient at Ni is less sure than the known error says. In our repeats of gradients over 0.3 × 10²¹ V/m² that passed our other checks, our DFT code's and VASP's sizes differed by over a quarter at 17 of 48 sites of Ni and 12 of 44 of Ir, against 4% of all others."], "caution": "Some of these results are doubtful; see the notes after them.", "structure": {"cell": {"a": 3.859, "b": 21.258, "c": 3.671}, "sites": [["Y", "4i", 0, 0.1765, 0], ["Mg", "2a", 0, 0, 0], ["Mg", "4j", 0, 0.4198, 0.5], ["Ni", "4j", 0, 0.2854, 0.5]], "relaxed_in": "r²SCAN", "starting_structure": "a calculated one from the Open Quantum Materials Database"}, "values": {"sites": {"Y": {"Vzz_1e21_V_per_m2": 2.4, "asymmetry": 0.81}, "Mg1": {"Vzz_1e21_V_per_m2": -0.83, "asymmetry": 0.21, "Vzz_axis": "along b", "isotope": "25Mg", "quadrupole_coupling_size_MHz": 3.97, "highest_NQR_line_MHz": 1.18}, "Mg2": {"Vzz_1e21_V_per_m2": -1.0, "asymmetry": 0.14, "Vzz_axis": "along b (towards a neighbouring Ni)", "isotope": "25Mg", "quadrupole_coupling_size_MHz": 4.82, "highest_NQR_line_MHz": 1.44}, "Ni": {"Vzz_1e21_V_per_m2": 5.65, "asymmetry": 0.61, "isotope": "61Ni", "quadrupole_coupling_size_MHz": 22.1, "highest_NQR_line_MHz": 11.7}}}, "ground_state": {"method": "r²SCAN", "program": "our DFT code", "energy_above_hull_meV_per_atom": 0, "magnetic_order": "none"}, "notes_on_the_results": {"notes": ["At Y and Ni, a coarser mesh of k-points may change the gradient by up to a quarter, or by 0.04 × 10²¹ V/m² where it is small.", "Where the asymmetry is near 1, Vzz's sign and axis say little."]}, "run_times": {"this_property": ["Our DFT code, r²SCAN single point with electric field gradients, 2 runs (7 atoms): 12 s (1,248 k-points) and 16 s (2,750 k-points) on 16 vCPUs (AMD EPYC)."]}}